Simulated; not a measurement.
{"formula": "AuCrF6", "space_group": "R-3", "property": "relaxed structure and formation energy", "method": {"name": "r²SCAN+U (U = 1 eV on Cr)", "program": "our DFT code", "known_error": "On oxides and halides with a U in our tests, it missed measured formation enthalpies by 0.03 eV per atom and volumes by 1% on average. Its competing phases and elements may have used any of our builds. Put on one zero, their energies agreed within 0.13 meV per atom in nine of ten, but about one magnetic run in fifty ended in another state."}, "notes": ["A learned potential took the relaxation's first steps, and DFT finished it. No distortion of lower symmetry was looked for, except any that an order of spins or orbitals brings, so the crystal may be unstable against one.", "The values with spin–orbit coupling rest on a further run, with no atom moved and the spins started along c. All the others leave it out. In our tests on six compounds, our DFT code and VASP differed by 0.01 eV per atom on average in the coupling's effect on the formation energy.", "The hull is built from a list of measured and predicted phases of these elements, in the same method. Most of those were relaxed by a learned potential and then loosely by DFT, which in a few left the potential's cell as it was.", "The energies of the metals with a U, and of O₂, F₂ and Cl₂, each have a shift that is fitted to measured formation enthalpies.", "In our tests on fluorides of Cr and Co, the method favoured the metal's higher valence by about 0.2 eV per metal atom, which bears on the energy above the hull.", "The formation energy is relative to fcc Au, Cr's fitted energy and F₂'s fitted energy.", "Our list of phases has no other structure of this formula, so none was compared.", "r²SCAN+U can choose the wrong magnetic order, or give one to a crystal that really has none."], "caution": "Some of these results are doubtful; see the notes after them.", "values": {"formation_energy_eV_per_atom": -2.026, "energy_above_hull_meV_per_atom": 80, "band_gap_eV": 1.13, "gap_is_direct": false, "least_direct_gap_eV": 1.15, "density_g_per_cm3": 6.02, "volume_Å3_per_atom": 12.51, "magnetic_order": "ferrimagnetic", "kind_of_order_is_decided_in_this_method": true, "net_moment_μB_per_formula_unit": 1.0, "formation_energy_with_spin_orbit_eV_per_atom": -2.036, "band_gap_with_spin_orbit_eV": 1.16, "dimensions_of_bonding": 3, "is_polar": false, "nearest_neighbours_Å": {"Cr–F": 1.89, "Au–F": 2.14}, "neighbours": {"Cr": "6 F at 1.89 Å [CrF₆ octahedron]", "Au": "6 F at 2.14 Å [AuF₆ octahedron]", "F": "1 Cr at 1.89 Å and 1 Au at 2.14 Å (Cr–F–Au 133°)"}, "shortest_distances_of_other_pairs_Å": {"Cr–Au": 3.7}, "lowest_mixture_of_other_formulas": [{"formula": "AuF3", "space_group": "P6_122", "share_of_atoms": 0.5, "formation_energy_eV_per_atom": -1.168, "structure_is_from": "the Materials Project"}, {"formula": "CrF3", "space_group": "R-3c", "share_of_atoms": 0.5, "formation_energy_eV_per_atom": -3.044, "structure_is_from": "the Materials Project"}], "energy_above_that_mixture_meV_per_atom": 80}, "structure": {"cell": {"a": 4.986, "c": 13.943}, "sites": [["Cr", "3a", 0, 0, 0], ["Au", "3b", 0, 0, 0.5], ["F", "18f", 0.0271, 0.3546, 0.745]], "relaxed_in": "r²SCAN+U (U = 1 eV on Cr)", "before_relaxation": {"source": "a guess, made by putting other elements into a structure that a learned potential had relaxed, and scaling its cell", "space_group": "R-3", "cell": {"a": 5.262, "c": 14.227}, "sites": [["Cr", "3a", 0, 0, 0], ["Au", "3b", 0, 0, 0.5], ["F", "18f", 0.0171, 0.3755, 0.7457]]}}, "notes_on_the_results": {"notes": ["Through its 6 F, Cr shares corners with 6 Au. Through its 6 F, Au shares corners with 6 Cr.", "Occupations of the d shells' natural orbitals, out of 1 for each spin, with U = 1 eV on Cr: Cr, majority 0.96, 0.91 × 2, 0.25 × 2 and minority 0.21 × 2, 0.10 × 3.", "The band gap is indirect, from the zone-boundary point k = (0.5, 0, 0.5) to a point near k = (0.2, 0.18, 0.89). Both edges of the gap belong to the majority spin. The least direct gap within one spin lies at the zone-boundary point k = (0.5, 0, 0.5). Here k is in the reciprocal axes of the conventional cell.", "The crystal has moments on Au, which has no U, and in our tests on such compounds the gap in r²SCAN+U was typically a third of HSE06's."]}, "run_times": {"relaxation_and_ground_state": ["The learned potential PET-OMat, first guess at the structure, which DFT may not use (8 atoms): 12 s on 4 vCPUs (AMD EPYC).", "Our DFT code, r²SCAN+U single point, 10 runs: from 7 s (8 atoms, 98 k-points, spin-polarised) to 22 s (8 atoms, 432 k-points, spin-polarised) on 4 vCPUs (AMD EPYC), summing to 2.1 min.", "Our DFT code, r²SCAN+U single point, 8 runs (spin-polarised, light settings): from 7 s (16 atoms, 64 k-points) to 21 s (32 atoms, 64 k-points) on 16 vCPUs (AMD EPYC), summing to 1.8 min.", "Our DFT code, r²SCAN+U relaxation, 3 runs: from 8 s (8 atoms, 432 k-points, 2 steps) to 25 s (32 atoms, 30 k-points, spin-polarised, 6 steps) on 16 vCPUs (AMD EPYC), summing to 43 s.", "Our DFT code, r²SCAN+U relaxation, 2 runs (8 atoms, 7 steps): 17 s (98 k-points, spin-polarised) and 19 s (6×6×6 k-mesh) on 4 vCPUs (AMD EPYC).", "Our DFT code, r²SCAN+U single point with band energies, 2 runs (8 atoms, 432 k-points, spin-polarised): 8 s (bands at 140 k-points) and 9 s (bands at 86 k-points) on 16 vCPUs (AMD EPYC).", "Our DFT code, r²SCAN+U single point with band energies, 2 runs (8 atoms, spin-polarised): 8 s (4×4×4 k-mesh, bands at 15 k-points) and 15 s (432 k-points, bands at 19 k-points) on 4 vCPUs (AMD EPYC).", "Our DFT code, r²SCAN+U+SOC single point with band energies (8 atoms, 4×4×4 k-mesh, bands at 15 k-points): 13 s on 4 vCPUs (AMD EPYC).", "Together these used 58 vCPU-minutes."]}}